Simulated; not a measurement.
{"formula": "MgAgGa2", "space_group": "P4/mmm", "property": "Bader charges", "method": {"name": "r²SCAN, with Bader's analysis of the density", "program": "our DFT code", "known_error": "In our tests on over 100 crystals, our DFT code's and VASP's mean charges of an element differed by 0.01 e in the median, and by about 0.3 e at most, in perchlorates, where our DFT code's match a calculation with all the electrons."}, "notes": ["A Bader charge is not an oxidation state: in a salt it's usually smaller, and in an alloy it also counts how the atoms share the space.", "Our own script averages the atoms' charges, and gives any maximum of the density on a bond between two like atoms of a non-metal or metalloid to those atoms.", "Electrons between the atoms, as in an electride, count as an atom's unless the density has a maximum there."], "values": {"mean_charges_e": {"Mg": 1.59, "Ag": -0.69, "Ga": -0.45}, "mean_basin_volumes_Å3": {"Mg": 6.0, "Ag": 22.4, "Ga": 20.7}}, "structure": {"cell": {"a": 4.063, "c": 4.231}, "sites": [["Mg", "1a", 0, 0, 0], ["Ag", "1c", 0.5, 0.5, 0], ["Ga", "2e", 0, 0.5, 0.5]], "relaxed_in": "r²SCAN", "starting_structure": "a calculated one from the Alexandria database"}, "ground_state": {"method": "r²SCAN", "program": "our DFT code", "energy_above_hull_meV_per_atom": 62, "magnetic_order": "none"}, "run_times": {"this_property": ["Our DFT code, r²SCAN single point with Bader charges (4 atoms, 2,816 k-points): 15 s on 4 vCPUs (AMD EPYC)."]}}